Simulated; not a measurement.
{"formula": "Sr2CaSn5", "space_group": "Cmcm", "property": "surface energy and work function", "of": {"face": "(0 0 1)", "terminations": ["half a plane of Sn, with 2 Sr at 0.54 Å beneath it as cut", "half a plane of Sn, with CaSn3 at 2.15 Å beneath it as cut"]}, "method": {"name": "r²SCAN on a slab", "program": "dft", "known_error": "In our r²SCAN tests, work functions were 0.2 eV too low on average and up to 0.7 (37 faces of 16 crystals), and five elements' mean surface energies within 21% of measurement; compounds' are untested."}, "notes": ["The surface stress is rough: in our test on one face of a metal, it went from 0.8 to 1.9 N/m with the mesh and the thickness.", "The cut leaves half of one plane on each side, and a face that ends in a whole plane can have very different values.", "The slab's two sides differ, so its energy and stress are their means, and any pair of numbers is in the order of the terminations.", "The slab is bare and stoichiometric. A learned potential (PET-OMat) chose its cut and starting positions, from which r²SCAN relaxed it, with its middle held. A reconstruction may have been missed, and no other thickness was tried.", "The values leave out spin–orbit coupling."], "values": {"mean_surface_energy_J_per_m2": 0.63, "work_function_eV": [3.01, 4.12], "mean_tensile_surface_stress_averaged_over_directions_N_per_m": 0.6, "outer_atoms_move_out_from_slab_middle_A": [{"Sn": 0.03}, {"Sn": -0.02}]}, "structure": {"cell": {"a": 10.621, "b": 8.553, "c": 10.745}, "sites": [["Sr", "8e", 0.2018, 0, 0], ["Ca", "4c", 0, 0.3486, 0.25], ["Sn", "4c", 0, 0.959, 0.25], ["Sn", "8f", 0, 0.3174, 0.5499], ["Sn", "8g", 0.1988, 0.7107, 0.25]], "relaxed_in": "r²SCAN", "starting_structure": "a calculated one from the Materials Project", "slab": {"atoms": 32, "thickness_A": 10.7, "surface_cell": {"a": 8.55, "b": 10.62, "gamma": 90.0}}}, "ground_state": {"method": "r²SCAN", "program": "dft", "energy_above_hull_meV_per_atom": 36, "magnetic_order": "none"}, "notes_on_the_results": {"notes": ["Relaxing forms new Sn–Sn bonds of 3.12 Å in place of severed ones.", "The cut breaks 17.6 Sr–Sn (3.40 to 3.65 Å), 4.4 Ca–Sn (3.23 to 3.58 Å) and 4.4 Sn–Sn (3.02 to 3.30 Å) bonds per nm², for the two new faces together.", "Another cut of this face gives 0.56 J/m², as the mean of its two sides."]}, "run_times": {"this_property": ["The learned potential PET-OMat, first guess at the structure, which DFT may not use (16 atoms): 10 s on 4 vCPUs (AMD EPYC).", "The learned potential PET-OMat, screening and relaxations of candidate slabs, 3 runs (at most 112 atoms): from 56 s (1 face) to 4.5 min (14 faces) on 16 vCPUs, summing to 6.7 min.", "r²SCAN relaxation in a fixed cell, 5 runs (cell with vacuum): from 32 s (16 atoms, 36 k-points, 5 steps) to 4.1 min (32 atoms, 24 k-points, 8 steps) on 16 vCPUs, summing to 9.4 min.", "r²SCAN single point, 8 runs: from 34 s (16 atoms, 64 k-points, cell with vacuum) to 2.4 min (32 atoms, 42 k-points, cell with vacuum) on 16 vCPUs, summing to 13 min.", "r²SCAN single point (16 atoms, 448 k-points): 60 s on 4 vCPUs (Intel Xeon 6975P-C).", "r²SCAN single point with band energies (16 atoms, 64 k-points, bands at 13 k-points, cell with vacuum): 55 s on 16 vCPUs (Intel Xeon).", "Together these used 8.0 vCPU-hours.", "These runs were for 5 cuts of its faces together."]}}